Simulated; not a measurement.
{"formula": "KBaVO4", "space_group": "Pnma", "property": "lattice thermal conductivity", "of": {"temperature_K": 300}, "method": {"name": "harmonic phonons by finite displacements in r²SCAN", "program": "Our DFT code for the forces and phonopy 4.13 for the interpolation, with our own scripts for the force constants and sums", "known_error": "In our tests of r²SCAN, 11 of 136 crystals with a measured structure had an imaginary mode, and in 7 crystals whose lowest mode was at 20i to 73i cm⁻¹, VASP's lay within 9 cm⁻¹ of it."}, "notes": ["Wavevectors q are in the reciprocal axes of the conventional cell.", "The remaining notes are on the crystal's structure and ground state.", "In a chromate or an alkali metal's vanadate, the gap in r²SCAN can be too wide, as four were by 15 to 23% in our tests."], "structure": {"cell": {"a": 7.772, "b": 5.887, "c": 10.393}, "sites": [["K", "4c", 0.1607, 0.25, 0.0768], ["Ba", "4c", 0.4932, 0.25, 0.8051], ["V", "4c", 0.2304, 0.25, 0.4177], ["O", "4c", 0.0114, 0.25, 0.4238], ["O", "4c", 0.308, 0.25, 0.5726], ["O", "8d", 0.2015, 0.5104, 0.8398]], "relaxed_in": "r²SCAN", "starting_structure": "a measured one from the Crystallography Open Database"}, "values": {"conductivity_W_per_m_K": null}, "ground_state": {"method": "r²SCAN", "program": "our DFT code", "energy_above_hull_meV_per_atom": 0, "magnetic_order": "none"}, "notes_on_the_results": {"notes": ["No conductivity was calculated, since the Boltzmann equation needs every phonon to be real.", "There are imaginary modes at 2 of the 8 wavevectors that were calculated. The lowest calculated mode is 14i cm⁻¹ at q = (0, 0, 1/2). It has 38% of its kinetic energy on Ba, 38% on O, 13% on V and 11% on K, and moves the atoms mostly along b. O moves furthest. So the crystal would probably distort at 0 K, unless zero-point motion prevents it. Heat can make such a structure stable, which harmonic phonons can't show."]}, "run_times": {"this_property": ["Our DFT code, r²SCAN single point (28 atoms, 32 k-points): 27 s on 4 vCPUs (AMD EPYC).", "Our DFT code, r²SCAN single point, 109 runs: from 11 s (28 atoms, 32 k-points) to 29 s (56 atoms, 16 k-points) on 16 vCPUs (AMD EPYC), summing to 38 min.", "Our DFT code, r²SCAN DFPT permittivity and Born charges with their ground state (28 atoms, 24 k-points, further k-points of its own for the field's response): 20 s on 16 vCPUs (AMD EPYC).", "phonopy, phonon spectrum and thermal properties from given force constants (28 atoms): 7 s on 4 vCPUs (AMD EPYC).", "phonopy, phonon density of states from given force constants (28 atoms): 3 s on 4 vCPUs (AMD EPYC).", "Together these used 10 vCPU-hours."]}}